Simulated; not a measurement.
{"formula": "KTlCdSe2", "space_group": "C2/m", "property": "band gap", "method": {"name": "HSE06, without phonons or spin–orbit coupling, but for the values that name the coupling", "program": "dft", "known_error": "In our tests on 150 semiconductors to which it gave 1 to 4 eV, HSE06 missed the measured gap by 0.3 eV on average, and was up to about 1 eV too narrow in ionic ones."}, "notes": ["The change that spin–orbit coupling makes to the gap is from HSE06 made self-consistent with it.", "In our tests on 16 gaps under 4 eV, HSE06 with the coupling was 0.2 eV narrower than measured on average, and it can be 1 eV narrower in an ionic crystal.", "Coordinates of k are in the reciprocal axes of the conventional cell."], "caution": "The crystal's structure or ground state is in some doubt; see the notes after the results.", "values": {"band_gap_eV": 1.95, "gap_type": "indirect", "valence_top_at": "zone-boundary point k = (0, 0, 0.5)", "conduction_bottom_at": "zone-boundary point k = (0.5, 0.5, −0.5)", "least_direct_gap_eV": 2.14, "least_direct_gap_at": "zone-boundary point k = (0, 0, 0.5)", "band_gap_with_spin_orbit_eV": 1.86, "least_direct_gap_with_spin_orbit_eV": 2.05}, "structure": {"cell": {"a": 17.18, "b": 4.354, "c": 9.975, "beta": 123.2}, "sites": [["K", "4i", 0.2341, 0, 0.2818], ["Tl", "4i", 0.3977, 0, 0.0815], ["Cd", "4i", 0.0599, 0, 0.4192], ["Se", "4i", 0.1288, 0, 0.7367], ["Se", "4i", 0.392, 0, 0.6718]], "relaxed_in": "r²SCAN+rVV10", "starting_structure": "a calculated one from the Alexandria database"}, "ground_state": {"method": "r²SCAN+rVV10", "program": "dft", "energy_above_hull_meV_per_atom": 25, "band_gap_eV": 1.52, "band_gap_with_spin_orbit_eV": 1.44, "magnetic_order": "none"}, "notes_on_the_results": {"notes": ["The remaining notes are on the crystal's structure and ground state.", "The crystal's strongest bonds, judged by their lengths, formed layers before its relaxation, and now form a three-dimensional network."]}, "run_times": {"this_property": ["HSE06 single point with band energies, 2 runs (10 atoms): 15 s (16 k-points, bands at 1 k-point) and 25 s (36 k-points, bands at 6 k-points) on 16 vCPUs (Intel Xeon).", "HSE06+SOC single point with band energies (10 atoms, 16 k-points, bands at 1 k-point): 80 s on 32 vCPUs (Intel Xeon).", "Together these used 53 vCPU-minutes."]}}